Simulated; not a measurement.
{"formula": "Co2Ni7Pt2", "space_group": "C2/m", "property": "orbital make-up of the electronic states", "method": {"name": "r²SCAN, with Löwdin's projections of the states", "program": "our DFT code", "known_error": "In our tests on 61 crystals, our DFT code and VASP agreed within 0.05 eV on a centre and 1 point on a share nine times in ten, but another choice of orbitals often changes a share by 10 to 60% of itself, and typically moves a centre by 0.1 eV, or by 0.3 for an early metal's d and 0.7 for a metal's p."}, "notes": ["Our DFT code projects the states on free atoms' orbitals, made orthogonal by Löwdin's method, and our own script averages over energy, so counts and shares are approximate.", "A shell's centre is the mean energy of the middle 80% of its filled states, over all its element's atoms, and its marks are the means around their 10% and 90% points. Its count includes its share of the bonds, so a formally empty shell has one too.", "Energies are from the Fermi level, and states are counted down to −12 eV. A shell may have gaps between its marks, so its centre is a mean and needn't be a level. Weight in a distant band can pull a mark far out, and the centre too.", "Densities of states are of both spins, and are converged to about 5%, except beside narrow peaks and in dips. Those at the Fermi level are averaged over about 0.1 eV, so beside a steep edge they take in its tail.", "The rest of the states lies in shells that aren't named, such as most elements' outer s, or in no orbital, as between the atoms. Most metals' empty p shells aren't projected on, so their neighbours' counts and shares take in part of that weight.", "These states are calculated without spin–orbit coupling, which would split Pt 5d.", "The remaining notes are on the crystal's structure and ground state.", "r²SCAN puts the magnetic metals Cr, Fe and Co too low in energy beside many of their compounds, so one that has been made can seem unstable, most of all where that element is among its competing phases.", "r²SCAN can give a metal moments that are too large, or that the real one lacks, and can choose the wrong order."], "values": {"filled_shells": {"Co 3d": {"electrons_per_atom": 7.7, "centre_eV": -2.93, "lower_mark_eV": -4.9, "upper_mark_eV": -0.8}, "Ni 3d": {"electrons_per_atom": 8.8, "centre_eV": -2.24, "lower_mark_eV": -4.4, "upper_mark_eV": -0.7}, "Pt 5d": {"electrons_per_atom": 9.0, "centre_eV": -3.97, "lower_mark_eV": -6.1, "upper_mark_eV": -1.0}}, "states_at_the_fermi_level_per_eV_per_atom": 1.06, "mean_states_per_eV_per_atom_in_ranges_from_the_fermi_level": {"−1.5 to 0 eV": 1.62, "−0.3 to 0 eV": 1.06, "0 to 0.3 eV": 0.96, "0 to 1.5 eV": 0.77}, "shares_at_the_fermi_level_percent": {"Ni 3d": 66, "Co 3d": 16, "Pt 5d": 10, "the rest": 8}, "states_at_the_fermi_level_per_eV_per_atom_of_its_element": {"Co 3d": 0.93, "Ni 3d": 1.1, "Pt 5d": 0.61}}, "structure": {"cell": {"a": 7.929, "b": 3.604, "c": 9.238, "beta": 105.84}, "sites": [["Co", "4i", 0.3608, 0, 0.5408], ["Ni", "2a", 0, 0, 0], ["Ni", "4i", 0.0895, 0, 0.6278], ["Ni", "4i", 0.1801, 0, 0.2846], ["Ni", "4i", 0.4601, 0, 0.1971], ["Pt", "4i", 0.2722, 0, 0.899]], "relaxed_in": "r²SCAN", "starting_structure": "a calculated one from the Alexandria database"}, "ground_state": {"method": "r²SCAN", "program": "our DFT code", "energy_above_hull_meV_per_atom": 35, "magnetic_order": "ferromagnetic"}, "notes_on_the_results": {"notes": ["Within 1.5 eV of the Fermi level the density of states, per eV and atom and averaged over about 0.1 eV, is highest (2.67) at −1.40 eV. Within 1.5 eV of the Fermi level it is lowest (0.28) at the upper end of that range."]}, "run_times": {"this_property": ["Our DFT code, r²SCAN single point with density of states (11 atoms, 11×11×11 k-mesh, 21×21×21 k-mesh for the density of states, spin-polarised): 6.8 min on 16 vCPUs (AMD EPYC)."]}}